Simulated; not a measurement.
{"formula": "Er2MgS4", "space_group": "Fd-3m", "property": "effective masses", "method": {"name": "r²SCAN without spin–orbit coupling or phonons, as the bare bands' conductivity masses, averaged over each edge's carriers at 300 K", "program": "Our DFT code and BoltzTraP2 26.3.1", "known_error": "We have no test with 4f electrons in the core, and in our tests against HSE06 with spin–orbit coupling, r²SCAN's mean masses were 8% off for the electrons of 12 semiconductors and 13% off for the holes of nine, which were mostly too light."}, "notes": ["The distance to the next band is the least at one k-point, among the states within 0.1 eV of the edge.", "Real 4f levels, which are left out, can lie within the gap, and then take the place of a band edge.", "Spin–orbit coupling splits a degenerate valence top, and in our tests on nine cubic crystals made the holes' density-of-states mass 1.8 times lighter.", "The remaining notes are on the crystal's structure and ground state.", "Er is calculated as trivalent, with its 4f electrons held in the core, so their moment and levels are left out. Its PAW file is pslibrary's, regenerated with an added f projector that was set by agreement with VASP.", "The gap in r²SCAN is usually too narrow, but the 4f levels that are left out, above all Pr's and Tb's, can really lie inside a wide gap, and make the real one narrower still."], "caution": "The crystal's structure or ground state is in some doubt; see the notes after the results.", "structure": {"origin_choice": 2, "cell": {"a": 11.045}, "sites": [["Er", "16c", 0, 0, 0], ["Mg", "8b", 0.375, 0.375, 0.375], ["S", "32e", 0.2449, 0.2449, 0.2449]], "relaxed_in": "r²SCAN", "starting_structure": "a calculated one from the Materials Project"}, "values": {"electron_mass_mₑ": 0.47, "electron_density_of_states_mass_mₑ": 0.45, "effective_density_of_conduction_states_at_300_K_per_cm3": 7.6e+18, "conduction_bottom_at": "Γ", "distance_to_the_next_conduction_band_eV": 0.41, "hole_mass_mₑ": 1.2, "hole_density_of_states_mass_mₑ": 2.8, "effective_density_of_valence_states_at_300_K_per_cm3": 1.2e+20, "valence_top_at": "Γ", "distance_to_the_next_valence_band_eV": 0.0}, "ground_state": {"method": "r²SCAN", "program": "our DFT code", "energy_above_hull_meV_per_atom": 0, "magnetic_order_without_4f_moments": "none"}, "notes_on_the_results": {"notes": ["Three bands meet at the valence top, to within 5 meV.", "The remaining notes are on the crystal's structure and ground state.", "Only estimates put some other structures of this formula higher, so one may still be lower. They rest partly on stored DFT results in our DFT code's r²SCAN+rVV10, shifted by a fit to the scale of our DFT code's r²SCAN, and partly on a structure that a learned potential relaxed, and DFT didn't."]}, "run_times": {"this_property": ["Our DFT code, r²SCAN single point with band energies, 2 runs (14 atoms, 3×3×3 k-mesh): 13 s (bands at 24 k-points) and 19 s (bands at 16 k-points) on 4 vCPUs (Intel Xeon).", "Our DFT code, r²SCAN single point with band energies, 4 runs (14 atoms, 3×3×3 k-mesh): from 10 s (bands at 74 k-points) to 27 s (bands at 320 k-points) on 16 vCPUs (Intel Xeon), summing to 75 s.", "BoltzTraP2, band interpolation and Boltzmann transport (14 atoms, 6 bands, 180 irreducible k-points): 9 s on 4 vCPUs (AMD EPYC).", "Together these used 23 vCPU-minutes."]}}